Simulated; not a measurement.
{"subject": "Segregation of S in place of Mo to the (103)[010] symmetric tilt boundary of MoSi2 (C11b)", "series": ["Guests in place of Mo at the (103)[010] symmetric tilt boundary of MoSi2 (C11b), in which the guest changes", "S in place of Mo at the grain boundaries of MoSi2 (C11b), in which the boundary changes"], "method": "Plane-wave PAW r²SCAN, at a cutoff of 450 eV, with no spin–orbit coupling, zero-point energy or entropy. The periodic cell has 180 sites and one guest for every 0.99 nm² of the boundary, 10.1 Å from its images. Its size is fixed, and its second boundary, whose atoms are held, is 12.1 Å away. The learned potential PET-MAD proposed forms at the boundary from 24 starts. r²SCAN relaxed 5 of those forms, mostly the likeliest to be lowest. The perfect crystal, in a cell of 81 sites, was searched likewise. Throughout, the perfect crystal included, the guest replaces one Mo atom. It may prefer another sort of site, which isn't compared here. A guest beside a vacancy wasn't tried, and a large one may lie lower there. Relaxations ran to 0.015 eV/Å, looser than the program's default, on 4 k-points with a Gaussian smearing of 0.25 eV. Each energy is a single point on 24 k-points, at a smearing of 0.15 eV, with a search for lower electronic states, extrapolated to no smearing. In those the program solves a few k-points and interpolates to the rest, which isn't its default, and the search's trials take a coarser mesh. The other cells' meshes are about as dense. The other methods are such single points on r²SCAN's lowest structures, scaled to their own volume of MoSi2: PBEsol (300 eV, lengths × 0.9978) and RPBE (300 eV, lengths × 1.0101). Neighbours are an element's atoms up to 1.25 times as far as its nearest. A segregation energy is a form's energy less that of the guest's lowest form in the perfect crystal, so a negative one means that the boundary binds it. The perfect crystal's lowest form was also relaxed in r²SCAN in a cell of 432 sites. That changes its lowest energy by +0.00 eV in r²SCAN, +0.01 eV in PBEsol and +0.01 eV in RPBE, and the segregation energies count from there. Whether the guest would dissolve or precipitate isn't tested.", "known_errors": "In our tests on 6 cases in conducting compounds, twice the area moved the lowest segregation energy by 0.03 eV on average (3% of the mean size, and at most 0.05 eV), and the change in the work of separation by 0.02 eV on average (2% of the mean size, and at most 0.03 eV). Harder searches on other potentials found a form over 0.05 eV lower, in the bulk or at the boundary, in 1 of 20 random cases, and on the faces in 1 of 20. The wider cells were of NiAl, RuAl and TiN, the searches were in those, ZrN and TaN, and neither had a silicide or an antisite. In MoSi2 and WSi2 a defect's energy can converge slowly with the cell's size. So a weak binding's sign may differ at a lower coverage. ", "lab_check": "Too few measurements could be compared to pass or fail our segregation energies in conducting compounds. Against the only one, a loosely measured free energy in NiAl, r²SCAN bound the guest too strongly, by 438% of the measured size.", "clean_boundary": {"method": "r²SCAN", "crystal": "C11b", "disorientation_deg": 78.4, "energy_J_m2": 0.788, "excess_volume_A": -0.0, "work_of_separation_J_m2": 4.03, "roomiest_hole_radius_A": 1.75, "roomiest_hole_radius_in_the_bulk_A": 1.73, "repeat_in_coincidence_cells": 1, "found_by": "A search of 3,470 trials on interatomic potentials, ranked by the learned PET-MAD, varied the grains' slide, the boundary's number of atoms and its repeat, at the crystal's composition. r²SCAN relaxed the lowest candidates, and this is the lowest of those that ended soundly, or the simplest that ties with it."}, "in_the_perfect_crystal": [{"form": "in place of Mo", "r²SCAN": {"site_without_the_guest": {"neighbours": "10 Si at a mean 2.60 Å and 4 Mo at a mean 3.20 Å", "Voronoi_volume_A3": 13.3}, "guest_off_that_site_A": 0.84, "guest_to_neighbours_A": {"Si": [2.08, 2.38, 2.38, 2.39, 2.39]}, "guest_Voronoi_volume_A3": 13.6, "largest_move_of_the_host_A": 0.3, "guest_Bader_charge_e": -1.58}}], "at_the_boundary": [{"form": "in place of Mo, 2.0 Å from the plane (the roomiest site)", "such_places_per_nm2": 10.09, "r²SCAN": {"site_without_the_guest": {"neighbours": "10 Si at a mean 2.62 Å and 4 Mo at a mean 3.20 Å", "Voronoi_volume_A3": 13.4}, "guest_off_that_site_A": 0.89, "guest_to_neighbours_A": {"Si": [2.2, 2.2, 2.34, 2.74, 2.74], "Mo": [2.54]}, "guest_Voronoi_volume_A3": 14.1, "largest_move_of_the_host_A": 0.26, "guest_Bader_charge_e": -1.53, "segregation_energy_eV": -1.17}}, {"form": "in place of Mo, on the plane (the tightest site)", "such_places_per_nm2": 5.04, "r²SCAN": {"site_without_the_guest": {"neighbours": "10 Si at a mean 2.60 Å and 4 Mo at a mean 3.20 Å", "Voronoi_volume_A3": 13.1}, "guest_off_that_site_A": 0.87, "guest_to_neighbours_A": {"Si": [2.17, 2.17, 2.36, 2.36]}, "guest_Voronoi_volume_A3": 13.7, "largest_move_of_the_host_A": 0.3, "guest_Bader_charge_e": -1.55, "segregation_energy_eV": -0.74}}], "lowest_form": {"segregation_energy_eV": {"r²SCAN": -1.17, "PBEsol": -1.1, "RPBE": -1.1}, "agreement": "The methods agree on the sign. In r²SCAN, PBEsol and RPBE the boundary binds the guest. They span 0.07 eV, or 6% of the largest."}, "cohesion": {"method": "The cell is parted at the weakest cut that was found for the clean boundary (others may be as weak) by 13 Å of vacuum, with a dipole correction, and relaxed. The change in the work of separation is the guest's energy on the faces less that in its lowest form at the boundary (Rice and Wang's measure), so a positive one strengthens it and a negative one embrittles it. This is ideal brittle parting, with no plasticity, and it matters only as far as the guest gathers there. r²SCAN relaxed 3 of the potential's forms on the faces.", "lab_check": "Too few measurements could be compared to pass or fail our changes to cohesion in conducting compounds. r²SCAN had the right sign for 0 of 2 guests that mechanical tests find to strengthen NiAl's boundaries, or for 2 of 2 with the guest left where the cut finds it. No other compound was checked.", "with_the_guest_in_its_lowest_form_on_or_just_under_either_face": {"form": "1.4 Å beyond the outermost plane of a face that ends in Mo and Si, with one Mo site left empty 2.9 Å away", "r²SCAN": {"site_without_the_guest": {"neighbours": "7 Si at a mean 2.55 Å and 3 Mo at a mean 3.19 Å"}, "guest_off_that_site_A": 2.91, "guest_to_neighbours_A": {"Si": [2.26, 2.33, 2.33]}, "largest_move_of_the_host_A": 0.23, "guest_Bader_charge_e": -1.31, "change_in_work_function_eV": 0.03, "segregation_energy_eV": -6.48}, "change_in_work_of_separation_eV_per_guest": {"r²SCAN": -5.31, "PBEsol": -4.81, "RPBE": -4.92}, "at_this_coverage": {"r²SCAN": {"J_m2": -0.86, "percent_of_the_clean_work": -21.3}}, "agreement": "The methods agree on the sign. In r²SCAN, PBEsol and RPBE it lowers the work of separation of the boundary. They span 0.50 eV, or 9% of the largest."}, "with_the_guest_left_where_that_cut_finds_it": {"form": "1.4 Å beyond the outermost plane of a face that ends in Mo and Si, with one Mo site left empty on the other face", "r²SCAN": {"site_without_the_guest": {"neighbours": "7 Si at a mean 2.55 Å and 3 Mo at a mean 3.19 Å"}, "guest_to_neighbours_A": {"Si": [2.31, 2.31, 2.48], "Mo": [2.64]}, "largest_move_of_the_host_A": 0.18, "guest_Bader_charge_e": -1.19, "change_in_work_function_eV": 0.02, "segregation_energy_eV": -6.35}, "change_in_work_of_separation_eV_per_guest": {"r²SCAN": -5.18, "PBEsol": -4.72, "RPBE": -4.74}, "at_this_coverage": {"r²SCAN": {"J_m2": -0.84, "percent_of_the_clean_work": -20.8}}, "agreement": "The methods agree on the sign. In r²SCAN, PBEsol and RPBE it lowers the work of this parting, which isn't the easiest. They span 0.46 eV, or 9% of the largest."}}, "structure": {"about": "The lowest form at the boundary, relaxed in r²SCAN, in Å, from the guest outwards. The boundary is normal to z.", "cell": [[8.004, 6.192, 0.0], [-8.004, 6.192, 0.0], [0.0, 0.0, 24.246]], "atoms": "S 0.00 0.00 0.00; Si -1.79 1.28 0.00; Si 1.79 1.28 0.00; Si 0.00 0.97 2.13; Mo 0.00 1.54 -2.02; Si -1.69 -0.50 -2.09; Si 1.69 -0.50 -2.09; Si 1.68 -1.39 2.02; Si -1.68 -1.39 2.02; Si -1.54 -2.88 -0.02; Si 1.54 -2.88 -0.02; Si 0.00 -2.55 -2.07; Si 0.00 3.29 -0.03; Mo -3.22 -0.89 -0.02; Mo 3.22 -0.89 -0.02; Mo -1.62 2.85 1.99; Mo 1.62 2.85 1.99; Si 3.20 0.78 2.03; Si -3.20 0.78 2.03; Mo 0.00 -3.40 2.00; Mo 0.00 -0.85 3.87; Si 0.00 -0.09 -4.08; Mo -3.20 1.58 -2.05; Mo 3.21 1.58 -2.05; Si -1.61 3.65 -2.07; Si 1.61 3.65 -2.07; Si 1.64 1.19 4.05; Si -1.64 1.19 4.05; Si -3.21 -2.57 -2.07; Si 3.21 -2.57 -2.07; Si -3.23 3.30 -0.03; Si 3.24 3.30 -0.03; Si -1.59 2.00 -4.05; Si 1.60 2.00 -4.05; Mo -1.61 -2.13 -4.07; Mo 1.61 -2.13 -4.07; Si -4.84 1.20 -0.03; Si 4.84 1.20 -0.03; Si 0.00 -5.02 -0.02; Mo -3.22 -3.38 2.00; Mo 3.22 -3.38 2.00; Si 0.00 3.27 4.03; Si -3.21 -0.08 -4.10; Si 3.21 -0.08 -4.10; Si 1.60 -2.95 4.01; Si -1.61 -2.95 4.01; Mo 3.20 -0.89 4.06; Mo -3.20 -0.89 4.06; Si 0.00 4.86 2.00; Si -4.82 -0.46 -2.06; Si 4.82 -0.46 -2.06; Mo 1.60 -4.61 -2.05; Mo -1.60 -4.61 -2.05; Si 4.79 -1.34 2.02; Si -4.79 -1.34 2.02; Mo 0.00 4.05 -4.06; Si 0.00 -4.18 -4.05; Si 0.00 5.72 -2.04; Si 3.21 3.26 4.03; Si -3.21 3.26 4.03; Mo 0.00 1.58 6.03; Si -1.60 -0.46 6.03; Si 1.60 -0.46 6.03; Mo -1.60 0.35 -6.09; Mo 1.60 0.35 -6.09; Si 0.00 -1.70 -6.09; Si -4.81 1.17 4.03; Si 4.81 1.17 4.03; Si 0.00 -5.03 4.01; Mo -6.39 -0.89 -0.04; Mo 6.39 -0.89 -0.04; Si 0.00 2.40 -6.10; Si 0.00 -2.55 6.05; Si -4.80 2.01 -4.07; Si 4.81 2.01 -4.07; Mo -4.81 -2.13 -4.07; Mo 4.81 -2.13 -4.07; Si -6.40 0.79 1.99; Si 6.40 0.79 1.99; Mo 3.20 1.59 6.04; Mo -3.20 1.59 6.04; Si -3.20 -1.70 -6.09; Si 3.20 -1.70 -6.09; Si 1.60 3.65 6.06; Si -1.60 3.65 6.06; Si -3.20 2.40 -6.11; Si 3.20 2.40 -6.11; Si -3.20 -2.55 6.06; Si 3.20 -2.55 6.06; Si 1.60 -3.79 -6.11; Si -1.60 -3.79 -6.11; Si -6.41 -0.07 -4.09; Si 6.41 -0.07 -4.09; Mo 6.40 -0.89 4.02; Mo -6.40 -0.89 4.02; Si -1.60 4.49 -6.08; Si 1.60 4.49 -6.08; Si 4.81 -0.46 6.04; Si -4.81 -0.46 6.04; Mo -1.60 -4.60 6.03; Mo 1.60 -4.60 6.03; Mo -4.80 0.36 -6.09; Mo 4.80 0.36 -6.09; Si 0.00 -0.06 8.08; Si 0.00 0.78 -8.11; Si 0.00 5.73 6.03; Si 1.60 -1.30 -8.11; Si -1.60 -1.30 -8.11; Mo 0.00 -5.84 -6.09; Si -1.60 2.02 8.05; Si 1.60 2.02 8.05; Mo -1.60 -2.12 8.05; Mo 1.60 -2.12 8.05; Si -3.20 -0.07 8.08; Si 3.20 -0.07 8.08; Mo 1.60 2.83 -8.11; Mo -1.60 2.83 -8.11; Si -3.20 0.78 -8.11; Si 3.20 0.78 -8.11; Mo 0.00 -3.36 -8.11; Mo 0.00 4.07 8.06; Si 0.00 -4.17 8.05; Mo 3.20 -3.36 -8.11; Mo -3.20 -3.36 -8.11; Si 0.00 4.89 -8.11; Si -4.80 -1.31 -8.11; Si 4.80 -1.31 -8.11; Si -4.80 2.02 8.05; Si 4.81 2.02 8.05; Mo -4.80 -2.12 8.06; Mo 4.80 -2.12 8.06; Mo 0.00 -0.88 -10.13; Si 0.00 -1.69 10.07; Mo -1.60 0.36 10.08; Mo 1.60 0.36 10.08; Si -6.40 -0.06 8.08; Si 6.40 -0.06 8.08; Si -1.60 1.14 -10.13; Si 1.60 1.14 -10.13; Si -6.40 0.78 -8.12; Si 6.40 0.78 -8.12; Si 0.00 2.41 10.09; Si -1.60 -2.89 -10.13; Si 1.60 -2.89 -10.13; Si 0.00 3.31 -10.13; Mo -3.20 -0.88 -10.13; Mo 3.20 -0.88 -10.13; Si -3.20 -1.69 10.07; Si 3.20 -1.69 10.07; Si -3.20 2.41 10.09; Si 3.20 2.41 10.09; Si -1.60 -3.78 10.09; Si 1.60 -3.78 10.09; Si -3.20 3.31 -10.13; Si 3.20 3.31 -10.13; Si -1.60 4.50 10.07; Si 1.60 4.50 10.07; Mo -4.80 0.36 10.08; Mo 4.80 0.36 10.08; Si -4.80 1.14 -10.13; Si 4.80 1.14 -10.13; Si 0.00 -5.05 -10.13; Mo 0.00 -5.83 10.08; Mo -6.40 -0.88 -10.13; Mo 6.40 -0.88 -10.13; Si 0.00 0.78 12.10; Si -1.60 -1.30 12.10; Si 1.60 -1.30 12.10; Mo -1.60 2.84 12.09; Mo 1.60 2.84 12.09; Si -3.20 0.78 12.10; Si 3.20 0.78 12.10; Mo 0.00 -3.36 12.09; Mo -3.20 -3.36 12.09; Mo 3.20 -3.36 12.09; Si 0.00 4.89 12.10; Si -4.80 -1.30 12.10; Si 4.80 -1.30 12.10; Si -6.40 0.78 12.10; Si 6.40 0.78 12.10"}, "run_times": ["relaxations with the learned potential PET-MAD, which propose the guest's sites, 3 runs (81 to 180 atoms): 57 to 195 s each on 16 vCPUs (AMD EPYC).", "r²SCAN relaxation, 17 runs (81 to 180 atoms): 65 to 1,034 s each on 8 vCPUs (AMD EPYC, Intel Xeon).", "r²SCAN single point, with a search for lower electronic states, in the DFT code, 4 runs (81 atoms): 222 to 372 s each on 8 vCPUs (AMD EPYC).", "PBEsol stresses of the perfect crystal, for its lattice, in the DFT code (3 atoms): 20 s on 16 vCPUs (AMD EPYC).", "PBEsol single point, with a search for lower electronic states, in the DFT code, 4 runs (81 atoms): 78 to 132 s each on 8 vCPUs (AMD EPYC).", "RPBE stresses of the perfect crystal, for its lattice, in the DFT code (3 atoms): 19 s on 16 vCPUs (AMD EPYC).", "RPBE single point, with a search for lower electronic states, in the DFT code, 4 runs (81 atoms): 99 to 120 s each on 8 vCPUs (AMD EPYC).", "r²SCAN single point, with a search for lower electronic states, in the DFT code, 4 runs (180 atoms): 28 to 67 s each on one H200.", "r²SCAN single point, with a search for lower electronic states, in the DFT code, 2 runs (180 atoms): 481 to 680 s each on 16 vCPUs (AMD EPYC).", "PBEsol single point, with a search for lower electronic states, in the DFT code, 5 runs (180 atoms): 15 to 28 s each on one H200.", "RPBE single point, with a search for lower electronic states, in the DFT code, 5 runs (180 atoms): 15 to 22 s each on one H200.", "rev-vdW-DF2 stresses of the perfect crystal, for its lattice, in the DFT code (3 atoms): 36 s on 16 vCPUs (Intel Xeon).", "rev-vdW-DF2 single point, with a search for lower electronic states, in the DFT code, 2 runs (81 atoms): 110 to 112 s each on 8 vCPUs (AMD EPYC).", "r²SCAN relaxation (432 atoms): 18 s on one H100.", "r²SCAN single point, with a search for lower electronic states, in the DFT code, 2 runs (432 atoms): 69 to 95 s each on one H100.", "PBEsol single point, with a search for lower electronic states, in the DFT code, 2 runs (432 atoms): 24 to 35 s each on one H100.", "RPBE single point, with a search for lower electronic states, in the DFT code, 2 runs (432 atoms): 24 to 32 s each on one H100.", "rev-vdW-DF2 single point, with a search for lower electronic states, in the DFT code, 2 runs (432 atoms): 26 to 34 s each on one H100."]}